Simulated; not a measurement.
{"formula": "Sr4SbSe2Cl", "space_group": "I4/mmm", "property": "effective masses", "method": {"name": "r²SCAN+rVV10 without spin–orbit coupling or phonons, as the bare bands' conductivity masses, averaged over each edge's carriers at 300 K", "program": "The DFT code and BoltzTraP2 26.3.1", "known_error": "In our tests against HSE06 with spin–orbit coupling, r²SCAN's mean masses were 8% off for the electrons of 12 semiconductors and 13% off for the holes of nine, which were mostly too light."}, "notes": ["A carrier's mass is the harmonic mean over directions.", "The distance to the next band is the least at one k-point, among the states within 0.1 eV of the edge.", "Spin–orbit coupling on its heavy atoms can change the masses markedly.", "Spin–orbit coupling splits a degenerate valence top, and can make the holes' density-of-states mass lighter.", "Coordinates of k are in the reciprocal axes of the conventional cell.", "The remaining notes are on the crystal's structure and ground state.", "The gap in r²SCAN+rVV10 is typically 20 to 30% too narrow, by our tests.", "With spin–orbit coupling a gap in r²SCAN+rVV10 is usually too narrow, so it needn't be nearer the real one than the gap without."], "values": {"electron_mass_mₑ": 0.39, "electron_masses_by_direction_mₑ": {"in the ab plane": 0.38, "along c": 0.42}, "electron_density_of_states_mass_mₑ": 0.77, "effective_density_of_conduction_states_at_300_K_per_cm3": 1.7e+19, "conduction_bottom_at": "Γ", "distance_to_the_next_conduction_band_eV": 0.0, "hole_mass_mₑ": 0.49, "hole_masses_by_direction_mₑ": {"in the ab plane": 0.41, "along c": 0.79}, "hole_density_of_states_mass_mₑ": 0.8, "effective_density_of_valence_states_at_300_K_per_cm3": 1.8e+19, "valence_top_at": "zone-boundary point k = (0, 0, 1)", "distance_to_the_next_valence_band_eV": 0.0}, "structure": {"cell": {"a": 6.347, "c": 12.712}, "sites": [["Sr", "4c", 0, 0.5, 0], ["Sr", "4e", 0, 0, 0.2496], ["Sb", "2a", 0, 0, 0], ["Se", "4d", 0, 0.5, 0.25], ["Cl", "2b", 0, 0, 0.5]], "relaxed_in": "r²SCAN+rVV10", "starting_structure": "a calculated one from the Alexandria database"}, "ground_state": {"method": "r²SCAN+rVV10", "program": "dft", "energy_above_hull_meV_per_atom": 52, "magnetic_order": "none"}, "notes_on_the_results": {"notes": ["Two bands meet at the valence top, to within 5 meV."]}, "run_times": {"this_property": ["r²SCAN+rVV10 single point with band energies (8 atoms, 36 k-points, bands at 27 k-points): 19 s on 4 vCPUs (Intel Xeon).", "r²SCAN+rVV10 single point with band energies, 5 runs (8 atoms, 36 k-points): from 9 s (bands at 207 k-points) to 19 s (bands at 320 k-points) on 16 vCPUs (Intel Xeon), summing to 65 s.", "BoltzTraP2, band interpolation and Boltzmann transport (8 atoms, 6 bands, 463 irreducible k-points): 9 s on 4 vCPUs (Intel Xeon).", "Together these used 19 vCPU-minutes."]}}